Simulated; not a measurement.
{"formula": "CaPt3O4", "space_group": "Pm-3n", "property": "orbital make-up of the electronic states", "method": {"name": "r²SCAN, with Löwdin's projections of the states", "program": "our DFT code", "known_error": "In our tests on 61 crystals, our DFT code and VASP agreed within 0.05 eV on a centre and 1 point on a share nine times in ten, but another choice of orbitals often changes a share by 10 to 60% of itself, and typically moves a centre by 0.1 eV, or by 0.3 for an early metal's d and 0.7 for a metal's p."}, "notes": ["Our DFT code projects the states on free atoms' orbitals, made orthogonal by Löwdin's method, and our own script averages over energy, so counts and shares are approximate.", "A shell's centre is the mean energy of the middle 80% of its filled states, over all its element's atoms, and its marks are the means around their 10% and 90% points. Its count includes its share of the bonds, so a formally empty shell has one too.", "What a shell has below the lowest energy that is counted, as in the 2s bands of N, O and F, is left out, so its count can be short.", "Energies are from the Fermi level, and states are counted down to −12 eV. A shell may have gaps between its marks, so its centre is a mean and needn't be a level. Weight in a distant band can pull a mark far out, and the centre too.", "Densities of states are of both spins, and are converged to about 5%, except beside narrow peaks and in dips. Those at the Fermi level are averaged over about 0.1 eV, so beside a steep edge they take in its tail.", "The rest of the states lies in shells that aren't named, such as most elements' outer s, or in no orbital, as between the atoms. Most metals' empty p shells aren't projected on, so their neighbours' counts and shares take in part of that weight.", "The empty d shell of Ca is projected on for the shares, and not for the counts.", "The d shell of Ca is wide enough to take in part of the neighbours' states, so its weight at the Fermi level can be too high.", "These states are calculated without spin–orbit coupling, which would split Pt 5d."], "caution": "The crystal's structure or ground state is in some doubt; see the notes after the results.", "structure": {"cell": {"a": 5.803}, "sites": [["Ca", "2a", 0, 0, 0], ["Pt", "6c", 0.25, 0, 0.5], ["O", "8e", 0.25, 0.25, 0.25]], "relaxed_in": "r²SCAN", "starting_structure": "a calculated one from the Materials Project"}, "values": {"filled_shells": {"Pt 5d": {"electrons_per_atom": 8.4, "centre_eV": -3.76, "lower_mark_eV": -7.8, "upper_mark_eV": -1.6}, "O 2p": {"electrons_per_atom": 5.0, "centre_eV": -6.33, "lower_mark_eV": -8.6, "upper_mark_eV": -2.4}}, "states_at_the_fermi_level_per_eV_per_atom": 0.13, "mean_states_per_eV_per_atom_in_ranges_from_the_fermi_level": {"−1.5 to 0 eV": 0.19, "−0.3 to 0 eV": 0.16, "0 to 0.3 eV": 0.14, "0 to 1.5 eV": 0.27}, "shares_at_the_fermi_level_percent": {"Pt 5d": 78, "O 2p": 13, "Ca 3d": 1, "the rest": 9}, "states_at_the_fermi_level_per_eV_per_atom_of_its_element": {"Ca 3d": 0.006, "Pt 5d": 0.26, "O 2p": 0.032}}, "ground_state": {"method": "r²SCAN", "program": "our DFT code", "energy_above_hull_meV_per_atom": 27, "magnetic_order": "none"}, "notes_on_the_results": {"notes": ["Within 1.5 eV of the Fermi level the density of states, per eV and atom and averaged over about 0.1 eV, is highest (0.53) at the lower end of that range. Within 1.5 eV of the Fermi level it is lowest (0.11) at −0.95 eV.", "The remaining notes are on the crystal's structure and ground state.", "The ground state's bands, in r²SCAN, touch or overlap only slightly, and that functional can close a real gap."]}, "run_times": {"this_property": ["Our DFT code, r²SCAN single point with density of states, 2 runs (16 atoms, 6×6×6 k-mesh, 12×12×12 k-mesh for the density of states): 13 to 15 s each on 16 vCPUs (AMD EPYC).", "Of these, the runs added for the analysis of the shells (methods run: r²SCAN) used 4.0 vCPU-minutes.", "Of these, the runs added for the analysis of the Fermi level (methods run: r²SCAN) used 3.5 vCPU-minutes.", "A calculation may also rest on runs that weren't added for it."]}}